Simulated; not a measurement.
{"formula": "CaCu3Rh4O12", "space_group": "Im-3", "property": "shifts of the vibrations at Γ with pressure", "method": {"name": "harmonic modes at Γ, from force constants by displacements in r²SCAN, in cells with 2% less and more volume, with the shape and atoms relaxed, in the same magnetic order", "program": "The DFT code, with our own scripts for the modes and their slopes", "known_error": "In our only test on a metal, Sb, the slope was nearly twice the measured one, while in 14 insulators without moments, half of 62 measured slopes, all under 10 cm⁻¹ per GPa, were met within 0.4."}, "notes": ["A Grüneisen parameter is −d ln ν/d ln V, and a slope is that times the frequency over the bulk modulus, both at zero pressure and 0 K.", "A line whose frequency is imaginary or zero is given no shift.", "In our tests, two codes' Grüneisen parameters differed by up to 0.15 for lines above 170 cm⁻¹, and mostly by up to 0.4 for those from 90 to 150, and none under 90 was compared. For a line near 90 cm⁻¹ that pressure softens fast, they were −5.9 and −4.4.", "A negative frequency is an imaginary one.", "The k-points can move a metal's low modes far: in our tests a denser mesh raised one by half in one metal, and made a large imaginary one real in another.", "The remaining notes are on the crystal's structure and ground state.", "The measured crystal that matches it was made under high pressure, and may be only metastable at normal pressure.", "r²SCAN binds monovalent Cu in oxides too weakly against divalent Cu and the metal, by about 0.1 eV for each Cu atom in our test against measurement. So it makes Cu₂O unstable against CuO and Cu, though the real one is stable.", "Without a U, r²SCAN can turn an insulating oxide or halide with moments into a metal.", "r²SCAN can give a metal moments that are too large, or that the real one lacks, and can choose the wrong order."], "caution": "Some of these results are doubtful; see the notes after them.", "values": {"highest_mode_slope_cm-1_per_GPa": null, "highest_mode_gruneisen_parameter": null, "least_gruneisen_parameter_of_modes_from_50_cm-1": null, "modes": [{"frequency_cm-1": -103, "symmetry": "Tg", "allowed_in": "Raman", "gruneisen_parameter": null, "slope_cm-1_per_GPa": null, "kinetic_energy_and_motion": "O 100%"}, {"frequency_cm-1": 133, "symmetry": "Tu", "allowed_in": "infrared", "gruneisen_parameter": null, "slope_cm-1_per_GPa": null, "kinetic_energy_and_motion": "Cu 36%, O 34%, Rh 22%"}, {"frequency_cm-1": 153, "symmetry": "Tu", "allowed_in": "infrared", "gruneisen_parameter": null, "slope_cm-1_per_GPa": null, "kinetic_energy_and_motion": "Ca 70%, Rh 17%"}, {"frequency_cm-1": 165, "symmetry": "Au", "allowed_in": "neither Raman nor infrared", "gruneisen_parameter": null, "slope_cm-1_per_GPa": null, "kinetic_energy_and_motion": "Rh 89%"}, {"frequency_cm-1": 184, "symmetry": "Tu", "allowed_in": "infrared", "gruneisen_parameter": null, "slope_cm-1_per_GPa": null, "kinetic_energy_and_motion": "Cu 59%, O 28%"}, {"frequency_cm-1": 186, "symmetry": "Eu", "allowed_in": "neither Raman nor infrared", "gruneisen_parameter": null, "slope_cm-1_per_GPa": null, "kinetic_energy_and_motion": "Rh 92%"}, {"frequency_cm-1": 222, "symmetry": "Tu", "allowed_in": "infrared", "gruneisen_parameter": null, "slope_cm-1_per_GPa": null, "kinetic_energy_and_motion": "O 72%, Rh 22%"}, {"frequency_cm-1": 244, "symmetry": "Tu", "allowed_in": "infrared", "gruneisen_parameter": null, "slope_cm-1_per_GPa": null, "kinetic_energy_and_motion": "Rh 50%, Cu 44%"}, {"frequency_cm-1": 270, "symmetry": "Tu", "allowed_in": "infrared", "gruneisen_parameter": null, "slope_cm-1_per_GPa": null, "kinetic_energy_and_motion": "O 42%, Rh 40%"}, {"frequency_cm-1": 272, "symmetry": "Eg", "allowed_in": "Raman", "gruneisen_parameter": null, "slope_cm-1_per_GPa": null, "kinetic_energy_and_motion": "O 100%"}, {"frequency_cm-1": 317, "symmetry": "Tu", "allowed_in": "infrared", "gruneisen_parameter": null, "slope_cm-1_per_GPa": null, "kinetic_energy_and_motion": "Rh 49%, Cu 46%"}, {"frequency_cm-1": 364, "symmetry": "Tu", "allowed_in": "infrared", "gruneisen_parameter": null, "slope_cm-1_per_GPa": null, "kinetic_energy_and_motion": "Cu 42%, Rh 29%, O 27%"}, {"frequency_cm-1": 368, "symmetry": "Ag", "allowed_in": "Raman", "gruneisen_parameter": null, "slope_cm-1_per_GPa": null, "kinetic_energy_and_motion": "O 100%"}, {"frequency_cm-1": 504, "symmetry": "Ag", "allowed_in": "Raman", "gruneisen_parameter": null, "slope_cm-1_per_GPa": null, "kinetic_energy_and_motion": "O 100%; stretches Cu–O"}, {"frequency_cm-1": 512, "symmetry": "Tg", "allowed_in": "Raman", "gruneisen_parameter": null, "slope_cm-1_per_GPa": null, "kinetic_energy_and_motion": "O 100%; stretches Cu–O"}, {"frequency_cm-1": 565, "symmetry": "Eg", "allowed_in": "Raman", "gruneisen_parameter": null, "slope_cm-1_per_GPa": null, "kinetic_energy_and_motion": "O 100%; stretches Cu–O"}, {"frequency_cm-1": 588, "symmetry": "Eu", "allowed_in": "neither Raman nor infrared", "gruneisen_parameter": null, "slope_cm-1_per_GPa": null, "kinetic_energy_and_motion": "O 92%"}, {"frequency_cm-1": 601, "symmetry": "Tu", "allowed_in": "infrared", "gruneisen_parameter": null, "slope_cm-1_per_GPa": null, "kinetic_energy_and_motion": "O 90%"}, {"frequency_cm-1": 602, "symmetry": "Au", "allowed_in": "neither Raman nor infrared", "gruneisen_parameter": null, "slope_cm-1_per_GPa": null, "kinetic_energy_and_motion": "O 89%"}, {"frequency_cm-1": 605, "symmetry": "Tg", "allowed_in": "Raman", "gruneisen_parameter": null, "slope_cm-1_per_GPa": null, "kinetic_energy_and_motion": "O 100%"}, {"frequency_cm-1": 618, "symmetry": "Tg", "allowed_in": "Raman", "gruneisen_parameter": null, "slope_cm-1_per_GPa": null, "kinetic_energy_and_motion": "O 100%"}, {"frequency_cm-1": 650, "symmetry": "Tu", "allowed_in": "infrared", "gruneisen_parameter": null, "slope_cm-1_per_GPa": null, "kinetic_energy_and_motion": "O 87%; stretches Cu–O"}, {"frequency_cm-1": 680, "symmetry": "Tu", "allowed_in": "infrared", "gruneisen_parameter": null, "slope_cm-1_per_GPa": null, "kinetic_energy_and_motion": "O 88%; stretches Cu–O"}], "bulk_modulus_GPa": 230}, "structure": {"cell": {"a": 7.387}, "sites": [["Ca", "2a", 0, 0, 0], ["Cu", "6b", 0, 0.5, 0.5], ["Rh", "8c", 0.25, 0.25, 0.25], ["O", "24g", 0, 0.1672, 0.3108]], "relaxed_in": "r²SCAN", "starting_structure": "a measured one from the Crystallography Open Database"}, "ground_state": {"method": "r²SCAN", "program": "dft", "energy_above_hull_meV_per_atom": 9, "magnetic_order": "ferromagnetic"}, "notes_on_the_results": {"notes": ["In frozen waves, with the same functional and other k-points, the mode nearest to the one at 103i cm⁻¹ lies at 87i, so that frequency is doubtful.", "If it's really a metal, free electrons largely hide the infrared lines.", "An imaginary frequency means that in r²SCAN the crystal would distort along that vibration. Moving the atoms along the vibration at 103i cm⁻¹ would lower the space group to R-3 or C2/m, or further, depending on how its components are combined.", "No shift counts as a value, since the structure is unstable as calculated.", "Its harmonic spectrum, by frozen waves, has a mode of 87i cm⁻¹ at Γ, so the crystal may distort at 0 K, and all of this is for the undistorted structure. r²SCAN can invent an imaginary mode in a magnetic metal: in our test it gave a stable ferromagnet (hcp Co) a large one, in two programs.", "The remaining notes are on the crystal's structure and ground state.", "The Rh ions lie on a symmetry axis and, by a rough count from the net moment, may have their d level partly filled. Uniform strains that split it led to no clearly lower state, but no run started from a Jahn–Teller distortion that alternates from ion to ion. So r²SCAN could have missed a gap that needs such a distortion, or an order of the orbitals or charges."]}, "run_times": {"this_property": ["r²SCAN relaxation in a fixed cell, 3 runs (20 atoms, 8×8×8 k-mesh, spin-polarised): from 19 s (1 step) to 24 s (4 steps) on 16 vCPUs (AMD EPYC), summing to 65 s.", "r²SCAN finite-difference Γ-point phonons with their ground state, 3 runs (20 atoms, 8×8×8 k-mesh, spin-polarised): 13 to 17 min each on 16 vCPUs (AMD EPYC), summing to 47 min.", "Together these used 13 vCPU-hours."]}}